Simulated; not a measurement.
{"step": "SiCl4* → SiCl3* + Cl*", "covered_by": "N*, 16 in the cell, or 11.8 a nm²", "face": "Mo₃Si(110)", "about": "Part of a network of reactions for the thermal atomic layer deposition of Mo3Si on itself. The slab was cut from the crystal at rev-vdW-DF2's lattice (a = 4.891 Å), and is 6.7 Å thick, with its lowest 44% of atoms held and Si outermost. In rev-vdW-DF2 it had the lowest surface energy of 15 endings of 5 low-index faces that aren't polar, each in its smallest cell, at chemical potentials midway between those of the film's equilibria with its two neighbouring solids. In rev-vdW-DF2's tests of this slab with Cl, CO and an adatom, a finer k-mesh than the energies' moved an energy of adsorption by up to 0.008 eV (0.5%), a wider cell (where the site was the same) by 0.005 eV (0.3%), and more held layers by 0.05 eV (3.1%), where the percentages are of those energies' mean size.", "method": "Plane-wave PAW DFT in our DFT code. rev-vdW-DF2 made the structures and vibrations, from starts that learned potentials proposed, and r²SCAN+rVV10, optB88-vdW and RPBE are single points on those structures. optB88-vdW is close kin to rev-vdW-DF2, so their agreement shows little. RPBE has no dispersion, so it binds large fragments too weakly, to the slab and to each other. A star marks what is adsorbed. Energies are electronic, with no zero-point energy unless they say so. PET-MAD ran with D3 dispersion. The slab is Mo48Si24, with its lowest 32 atoms held, in a cell of 1.35 nm² by 25 Å, with a dipole correction. Its k-mesh is 2×2 shifted for structures and 3×3 shifted for energies, which are extrapolated from a Gaussian smearing of 0.2 eV. Each energy had a search for lower electronic states. rev-vdW-DF2's also tested for a magnet, and the other methods have spin only where it found one. In a bond or a structure the slab's atoms are marked (s) and the layer's (l), and z is from the slab's highest atom under the layer alone. Atoms count as bonded within 1.22 times the sum of their covalent radii plus 0.1 Å, and hollows of different stacking aren't told apart. Wavenumbers are with the slab held still, so by the reduced mass the stretch of a bond to one of its atoms is too low, by up to about half where that atom is much the lighter. The layer is held still too, so the stretch of a heavy atom's bond to one of its light atoms can be several times too low. The layer's copies are spectators, and whatever the equation names is added to them. Every structure has that same count, which stay whole on the slab but are arranged anew, and its energy is taken against the layer alone, as its own search arranged it, which needn't be the lowest way. What is added can squeeze the spectators into the rest of a small cell, which can cost more than on a wide face at this coverage. Only a metal atom that is added, bare or in a complex, may bond to spectators, and not if one of its ligands is their like. Any other bond to one counts as another species, and so as another step. Whether such a layer would form, or last at a process's temperature, isn't tested here. Each reactant and product is at its lowest found, in a cell of its own with the whole layer. But SiCl4* was sought by landing the free molecule, so a lower form may lie behind a barrier. A path may pass through such a form, and the values still count from the given one.", "the_layer_alone_in_rev-vdW-DF2": {"copies_by_their_bonds": {"N to 2 Mo and 2 Si": 7, "N to 2 Mo and 1 Si": 3, "N to 4 Mo": 2, "N to 1 Mo and 1 Si": 2, "N to 3 Mo and 1 Si": 2}, "copies_under_a_slab_atom": 1, "it_rebuilds_the_face": "It moves atoms of the slab by up to about 1.5 Å."}, "search": "The learned potential PET-MAD began 18 scans and 40 guesses with the bonds half made, tried tops in 96 further arrangements of the spectators, and refined the lowest. DFT tried 3 of its lowest paths, and a lower one may exist. Moves between sites, of the spectators too, are taken to be faster than the step.", "known_errors": ["Against 15 barriers of small molecules on Ru, Rh, Ir and NiAl, derived from measurements (three are those of functionals that match molecular beams, one of them RPBE), the mean absolute error was 0.41 eV (46% of the mean size) in rev-vdW-DF2, 0.50 (55%) in r²SCAN+rVV10, 0.35 (39%) in optB88-vdW and 0.16 (18%) in RPBE. On average rev-vdW-DF2 put the 7 from the gas 0.56 eV (77%) too low, the 5 splittings on the surface 0.29 eV (31%) too low and the 3 recombinations 0.28 eV (22%) too high. In rev-vdW-DF2, 29 differences between them of over 0.2 eV (0.87 on average) were 58% off, and 86% had the right sign. So rev-vdW-DF2 missed our pass mark (0.2 eV and 25%, with differences under 50% off and 85% right in sign). RPBE met it. Trends between faces are barely tested. No measured case had a halogen, a precursor or a large ligand, or was on Mo or a silicide.", "That check is of clean faces. Among spectators only two values were checked, water's binding among O on Ru and CO's barrier to burning among O on Rh (with 0.44 of a layer, against the measured 0.5), and the mean absolute error was 0.18 eV (20% of the mean size) in rev-vdW-DF2, 0.33 (37%) in r²SCAN+rVV10, 0.18 (21%) in optB88-vdW and 0.27 (30%) in RPBE. These are too few for a pass.", "A lower arrangement may exist. A fragment that is no step's reactant has seldom had such a start.", "Of 161 random states and tops on covered faces, a search twice as long from another seed found one lower by over 0.1 eV for 29 (18%), by 1.12 eV at most, and only a higher one for 25. It found one for 1 of the 2 that had none.", "In 14 random cases with no spin in the narrower cells, VASP's r²SCAN+rVV10 gave the saddles' heights over their two ends within 0.008 eV of this program's on average (1.0% of their mean size), and 0.04 eV at worst."], "outcome": "The top is a saddle that was converged on DFT's forces, with a negative curvature along its mode. DFT relaxations from its two sides gave the structures before and after it. Those could stop at 0.05 eV/Å, so either may be a shelf and no true minimum.", "top_above_the_reactants_eV": {"covered": {"rev-vdW-DF2": 0.39, "r²SCAN+rVV10": 0.4, "optB88-vdW": 0.43, "RPBE": 0.67, "range": "0.28 eV, 59% of their mean size (0.04 eV without RPBE)"}, "clean": {"rev-vdW-DF2": 0.26, "r²SCAN+rVV10": 0.35, "optB88-vdW": 0.33, "RPBE": 0.62}}, "top_above_the_free_molecule_eV": {"covered": {"rev-vdW-DF2": -0.11, "r²SCAN+rVV10": -0.17, "optB88-vdW": -0.21, "RPBE": 0.97, "range": "1.18 eV, 323% of their mean size (0.10 eV without RPBE)", "signs": "differ, but only by RPBE's"}, "clean": {"rev-vdW-DF2": -0.17, "r²SCAN+rVV10": -0.12, "optB88-vdW": -0.21, "RPBE": 0.92}}, "top_above_the_products_eV": {"covered": {"rev-vdW-DF2": 2.18, "r²SCAN+rVV10": 2.38, "optB88-vdW": 2.25, "RPBE": 2.19, "range": "0.20 eV, 9% of their mean size (0.20 eV without RPBE)"}, "clean": {"rev-vdW-DF2": 1.47, "r²SCAN+rVV10": 1.39, "optB88-vdW": 1.47, "RPBE": 1.41}}, "reaction_energy_eV": {"covered": {"rev-vdW-DF2": -1.79, "r²SCAN+rVV10": -1.98, "optB88-vdW": -1.81, "RPBE": -1.51, "range": "0.47 eV, 27% of their mean size (0.19 eV without RPBE)", "signs": "agree"}, "clean": {"rev-vdW-DF2": -1.21, "r²SCAN+rVV10": -1.04, "optB88-vdW": -1.14, "RPBE": -0.78}}, "rise_of_the_top_from_the_clean_face_eV": {"rev-vdW-DF2": 0.07, "r²SCAN+rVV10": -0.05, "optB88-vdW": 0.0, "RPBE": 0.05, "range": "0.12 eV, of values near zero (0.12 eV without RPBE)", "signs": "differ"}, "rates": {"about": "By transition-state theory, at kT/h over the highest in free energy of the top and the two sides, with no tunnelling, diffusion or count of equivalent paths. Where two fragments meet, a constant is per site, and is to be multiplied by both coverages. The adsorbate's atoms vibrate harmonically on a rigid slab, with imaginary modes and those under 50 cm⁻¹ raised to that, which understates the entropy of what is loosely bound. They leave out the layer's own vibrations and the entropy of its arrangements.", "°C": [200, 300, 400], "forward": {"rev-vdW-DF2_zero_point_change_to_the_top_eV": -0.01, "rev-vdW-DF2_prefactor_over_the_top_at_300_°C_per_s": "8.0e+11", "log10_rate_constant_per_s": {"rev-vdW-DF2": [7.9, 8.6, 9.1], "r²SCAN+rVV10": [7.8, 8.6, 9.1], "optB88-vdW": [7.4, 8.2, 8.8], "RPBE": [4.9, 6.1, 7.0], "range": [3.0, 2.5, 2.1], "range_without_RPBE": [0.5, 0.4, 0.3]}}, "backward": {"rev-vdW-DF2_zero_point_change_to_the_top_eV": -0.01, "rev-vdW-DF2_prefactor_over_the_top_at_300_°C_per_s": "1.8e+12", "log10_rate_constant_per_s": {"rev-vdW-DF2": [-11.0, -6.9, -4.1], "r²SCAN+rVV10": [-13.0, -8.6, -5.5], "optB88-vdW": [-11.6, -7.5, -4.5], "RPBE": [-11.0, -6.9, -4.1], "range": [2.0, 1.7, 1.4], "range_without_RPBE": [2.0, 1.7, 1.4]}}, "from_the_gas": {"about": "Of an ideal gas that is trapped at every collision, and then either leaves or takes this step, on 15 sites a nm². It assumes a free way to where the path begins, which may be a ready hole in the layer, so the real chance may be orders of magnitude lower.", "collisions_per_site_and_s_at_10_Pa": [6200.0, 5600.0, 5200.0], "log10_chance_per_collision_if_the_way_in_is_free": {"rev-vdW-DF2": [-3.1, -3.1, -3.1], "r²SCAN+rVV10": [-2.5, -2.6, -2.6], "optB88-vdW": [-2.0, -2.2, -2.3], "RPBE": [-14.6, -12.6, -11.2], "range": [12.6, 10.4, 8.9], "range_without_RPBE": [1.1, 0.9, 0.8]}}}, "in_rev-vdW-DF2": {"apart": {"SiCl4*": "no bond to the slab", "Cl*": "Cl to 1 Si", "SiCl3*": "Si to 1 Si"}, "along_the_path": {"before": {"eV_against_the_top_on_the_structures_mesh": -0.32, "parting_Si2–Cl4_Å": 2.03, "bonded": "it lies clear of the slab"}, "top": {"eV_against_the_top_on_the_structures_mesh": 0.0, "parting_Si2–Cl4_Å": 2.13, "bonded": "Si to 1 Si; Cl to 1 Mo"}, "after": {"eV_against_the_top_on_the_structures_mesh": -1.0, "parting_Si2–Cl4_Å": 3.21, "bonded": "Si to 1 Si; Cl to 1 Mo"}}, "at_the_top": {"bonds_to_the_slab_Å": {"Si2–Si(s)": [2.91], "Cl4–Mo(s)": [2.74]}, "own_bonds_Å": {"Cl1–Si2": 2.06, "Si2–Cl3": 2.06, "Si2–Cl4": 2.13, "Si2–Cl5": 2.07}, "bader_charge_e": -0.1, "bader_charges_e": {"Cl1": -0.7, "Si2": 2.67, "Cl3": -0.71, "Cl4": -0.66, "Cl5": -0.71}, "work_function_eV": {"the_layer_alone": 4.89, "with_it": 5.02}, "wavenumbers_cm-1": "88i 29 35 48 77 86 127 141 192 205 223 335 486 520 560", "to_the_nearest_spectators_Å": ["Cl4–N(l) 2.76", "Cl4–N(l) 3.15", "Cl3–N(l) 3.27"], "structure_Å": "Cl1 0.00 0.00 2.50; Si2 1.40 -1.51 2.60; Cl3 0.66 -3.43 2.75; Cl4 3.22 -1.37 1.51; Cl5 2.22 -1.20 4.47; Si(s) 0.50 -1.66 -0.17; Mo(s) 2.88 -1.90 -1.16; N(l) 5.29 0.04 0.34; N(l) 2.46 -3.84 -0.29; N(l) -0.25 -3.27 -0.39"}}, "notes": ["On the clean face, the reactants are still whole on both sides of the saddle, so it only changes how they're bound.", "In RPBE the reactant lies above the free molecule at this structure, so barriers and rates from that state mean little there."], "doubts": ["Some of these results are doubtful; see the notes after them."], "notes_on_the_results": {"doubts": ["SiCl4*, with the layer, moves an atom of the slab by about 1.57 Å, so it doesn't simply lie on the face as that was cut.", "Cl*, with the layer, moves an atom of the slab by about 1.39 Å, so it doesn't simply lie on the face as that was cut.", "SiCl3*, with the layer, moves an atom of the slab by about 1.58 Å, so it doesn't simply lie on the face as that was cut.", "The top, with the layer, moves an atom of the slab by about 1.59 Å, so it doesn't simply lie on the face as that was cut.", "The top is taken against the reactant's rearranged layer too."]}, "run_times": ["a search for a fragment's layers with the learned potential PET-MAD (100 atoms): 3,204 s on 16 vCPUs (AMD EPYC).", "anneals by molecular dynamics, and relaxations with a learned potential, and not DFT (88 atoms): 120 s on one shared H100.", "relaxations with a learned potential, and not DFT (88 atoms): 2 s on one shared H100.", "rev-vdW-DF2 relaxation of a slab in our DFT code, 5 runs (88 atoms): 122 to 148 s each on 16 vCPUs (AMD EPYC, Intel Xeon).", "rev-vdW-DF2 single point on a slab in our DFT code, with a search for lower electronic states, 6 runs (88 to 93 atoms): 56 to 673 s each on 16 vCPUs (AMD EPYC, Intel Xeon).", "a search for a fragment's poses with the learned potential PET-MAD (77 atoms): 465 s on 16 vCPUs (AMD EPYC).", "a search for a step's saddles with the learned potential PET-MAD, 2 runs (77 to 93 atoms): 1,714 to 3,620 s each on 16 vCPUs (AMD EPYC).", "a search for a fragment's poses among spectators with the learned potential PET-MAD (93 atoms): 1,287 s on 16 vCPUs (Intel Xeon).", "rev-vdW-DF2 search for a saddle and its ends in our DFT code, with the learned potential PET-MAD choosing the steps (93 atoms): 1,169 s on 16 vCPUs (AMD EPYC).", "r²SCAN+rVV10 single point on a slab in our DFT code, with a search for lower electronic states, 3 runs (88 to 93 atoms): 194 to 415 s each on 16 vCPUs (AMD EPYC, Intel Xeon).", "optB88-vdW single point on a slab in our DFT code, with a search for lower electronic states, 3 runs (88 to 93 atoms): 78 to 202 s each on 16 vCPUs (AMD EPYC, Intel Xeon).", "RPBE single point on a slab in our DFT code, with a search for lower electronic states, 3 runs (88 to 93 atoms): 48 to 90 s each on 16 vCPUs (AMD EPYC, Intel Xeon).", "rev-vdW-DF2 force constants of an adsorbate by finite differences in our DFT code (93 atoms): 765 s on 16 vCPUs (Intel Xeon)."]}